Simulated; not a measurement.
{"formula": "SrLaZn2", "space_group": "P4/mmm", "property": "optical response and colour of a metal", "method": {"name": "r²SCAN", "program": "dft", "known_error": "In our tests on 21 metals, its reflectance near 633 nm missed the measured one by 4 percentage points in the median, but by 19 to 28 in copper, TiN and AuAl₂, and in an earlier test by 38 in VN."}, "notes": ["The spectrum is that of independent particles, without local fields or spin–orbit coupling. The free electrons' damping isn't calculated, but taken as 0.1 eV. The transitions between bands are smeared by 0.1 eV, and their lifetimes, which would smooth peaks and dips, are left out.", "A reflectance is a flat surface's at normal incidence, and the colour is that of its mirror reflection in daylight. They and ε are means over polarisations. The film is free-standing and has that mean ε, and the sunlight is AM1.5G. The sphere is far smaller than the wavelength, and a value for a range is a mean over photon energy.", "These are the figures of the magnetic order that is given, and can change much with that order. The plasma energy and colour can be far off if the moments are false. r²SCAN misplaces the f levels of La, so the transitions from or to them are unreliable.", "The lowest plasmon is taken as the first energy at which ε₁ rises through zero with an ε₂ under 2, or under 5 if that zero is sharp. The strongest peak of energy loss can lie far higher. Over 8 eV ε₁ often grazes zero, so the plasmon can be many eV wide, and another zero could have counted. Its energy hasn't been tested against measurement."], "caution": "The crystal's structure or ground state is in some doubt; see the notes after the results.", "structure": {"cell": {"a": 3.836, "c": 7.584}, "sites": [["Sr", "1a", 0, 0, 0], ["La", "1b", 0, 0, 0.5], ["Zn", "2h", 0.5, 0.5, 0.2738]], "relaxed_in": "r²SCAN", "starting_structure": "a calculated one from the Alexandria database"}, "values": {"unscreened_plasma_energy_of_free_electrons_eV": 4.04, "least_unscreened_plasma_energy_over_polarisations_eV": 2.64, "polarisation_of_plasmon_and_onset": "across c", "lowest_plasmon_eV": 11.4, "interband_onset_eV": null, "reflectance_percent": {"450 nm": 61, "550 nm": 63, "633 nm": 61, "650 nm": 61}, "permittivity_at_633_nm": {"ε1": -7.5, "ε2": 18}, "interband_ε2": {"0.5 eV": 51, "0.75 eV": 48, "1 eV": 34, "1.25 eV": 21, "1.5 eV": 21, "2 eV": 17, "3 eV": 5.7, "5 eV": 4.6}, "plasmonic_quality_−ε1/ε2_at_633_nm": 0.41, "colour_CIELAB": {"L*": 83, "a*": -4, "b*": 2, "C*": 4}, "sunlight_absorbed_by_an_opaque_piece_percent": 37, "daylight_through_a_10_nm_film_percent": 27, "width_of_hyperbolic_range_eV": 0.0, "absorption_of_a_small_sphere_in_water_um2_per_um3": {"400 to 700 nm": 26, "700 to 1350 nm": 6.1}, "mean_interband_ε2_from_800_to_2500_nm": 34}, "ground_state": {"method": "r²SCAN", "program": "dft", "energy_above_hull_meV_per_atom": 45, "magnetic_order": "ferromagnetic", "kind_of_order_is_decided_in_this_method": false}, "notes_on_the_results": {"notes": ["The free electrons' plasma energy is 4.04 eV (4.6 across c and 2.6 along c). The plasmon is given for light polarised across c, where the crystal conducts best. With the transitions between bands, the lowest plasmon lies at 11.40 eV, where that polarisation's ε₁ rises through zero and ε₂, with the free electrons' part, is 0.28.", "Up to 8 eV, the mean ε₂ of the transitions between bands has a local peak of 7.2 at 4.2 eV. For light polarised across c, the ε₂ of the transitions between bands is already over 1 at 0.3 eV, the lowest energy that is looked at, so no onset is given. A clear window, in which it stays under 1 just above the plasmon, is looked for only where the plasmon lies under 5 eV.", "At 633 nm, depending on the polarisation, it reflects 64% across c and 56% along c, a contrast of 8 points.", "Between 0.5 and 5 eV, a small sphere of it in water absorbs with its most prominent peak at 3.24 eV, where its cross-section for each volume is 73 μm² per μm³ and ε is −2.3 + 4.3i for the polarisation that absorbs most. By 5 eV that cross-section has risen further, to 108. The sphere's plasmon needs ε₁ near −3.5 and a small ε₂.", "From 3.53 eV to 4.16 eV, ε₁ is negative for one polarisation and positive for another, and that is the widest of several such stretches. But to count as hyperbolic it has to be larger in size than ε₂ in both, and no such range is 0.05 eV wide. Within that stretch it comes nearest at 3.66 eV, where ε is −1.5 + 5.1i across c and 1.3 + 4.3i along c.", "The remaining notes are on the crystal's structure and ground state.", "The magnetic order is undecided, since a rougher run with opposed spins, which are slight within the atomic spheres, ended near or below parallel spins and wasn't followed up. DFT often gives a metal weak moments that the real one lacks, so this one's may not be real."]}, "run_times": {"this_property": ["r²SCAN single point with independent-particle optics (4 atoms, 1,960 k-points, 980-point k-mesh for the optics, 73 bands, k·p interpolation between the k-points, spin-polarised): 84 s on 4 vCPUs (AMD EPYC)."]}}